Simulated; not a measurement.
{"material": "Fd-3m NdMg₂(111) on Im-3m Ta(111)", "family": "joints between two conductors", "design": {"substrate": "Ta", "film": "NdMg2", "fit": 1}, "method": "One abrupt interface between two stoichiometric slabs in vacuum, at 0 K, with the film strained to the substrate. Indices are on the axes of each space group's standard setting. Each crystal was relaxed beforehand in r²SCAN+rVV10 in VASP. The learned potential PET-MAD ranked its faces and endings, and with D3 chose the arrangement, and but for magnetic metals and some other magnets set the film's thinning and inner displacements and each slab's far face, which DFT holds as they are. r²SCAN+rVV10 in our DFT code (PAW, 480 eV, dipole correction) relaxed up to 6 Å on each side of the interface, and the same atoms of each slab alone, for up to three pairs of endings. The values are those of the pair with the highest work of separation less the cost of its two cuts, which is the potential's less what the bare slabs gain in DFT.", "check_against_measurements": {"summary": "The works were compared with published values for 30 pairs. The 6 pairs of solid elements, whose values rest on estimated surface energies, were 0.27 J/m² off (root mean square), but the 24 of a metal on a carbide, nitride or boride, mostly measured as liquid drops and then raised by 28% (the median by which the solid metals' calculated surface energies exceed their liquids' measured surface tensions), were 1.3 J/m² too high on average, and their differences hardly beat predicting none (1.15 against 1.26 J/m²). The work functions of 41 faces, nearly all of elements, were 0.31 eV off, and 0.11 eV too low on average. Works between other compounds, and the distance, are unchecked. About a fifth of the library was added after this comparison: most of its magnets, ordered alloys and semimetals, every crystal of over 24 atoms, and those with Pr, Nd or a noble gas.", "properties": {"work of separation": {"bar": "missed, with an error in a change of 1.18 J/m², against a bar of 0.45 and 1.44 for predicting no change", "least_change_taken_as_resolved": "1.45 J/m²"}, "contact potential": {"bar": "missed, with an error in a change of 0.41 eV, against a bar of 0.30 and 0.82 for predicting no change", "least_change_taken_as_resolved": "0.45 eV"}}}, "warnings": ["The 4f electrons of Nd are held in the core, as for a trivalent atom, by pslibrary's PAW files with an added f projector that was set by agreement with VASP.", "Nothing tests how far the two crystals would react in time, or whether this interface could be grown. Other faces, endings or oxygen contents can give very different values."], "substrate": {"formula": "Ta", "space_group": "Im-3m", "lattice_lengths_A": [3.294, 3.294, 3.294], "face": "(111)", "cells_in_the_ending": 1, "outer_planes_before_relaxing": "Ta, Ta at 1.0 Å, Ta at 1.9 Å, Ta at 2.9 Å", "bare_work_function_eV": 3.93}, "film": {"formula": "NdMg2", "space_group": "Fd-3m", "lattice_lengths_A": [8.653, 8.653, 8.653], "face": "(111)", "cells_in_the_ending": 1, "outer_planes_before_relaxing": "Nd, Mg at 0.6 Å, Nd at 1.2 Å", "on_the_relaxed_bare_face": "each element's outermost atom lies at a depth of 0.0 Å for Nd and 0.3 Å for Mg", "note": "The lattice lengths are the unstrained crystal's, and the bare levels the strained film's.", "bare_work_function_eV": 3.28}, "fit": "4 cells of NdMg₂(111) on 7 of Ta(111), with [1-10] along [2-31], in 131.6 Å² and 163 atoms; the film is strained by +0.7% and +0.7% in the plane and −0.7% along its normal", "values": {"work_of_separation_J_per_m2": 2.89, "shortest_distance_across_A": 2.85, "contact_potential_eV": -0.65}, "standard_errors": {}, "definitions": {"work_of_separation_J_per_m2": "The energy to part the interface into two relaxed slabs, with the film still strained.", "shortest_distance_across_A": "The shortest distance between an atom of the substrate and one of the film.", "contact_potential_eV": "The film's work function less the substrate's, on the bare faces that join."}, "search": ["the learned potential PET-MAD, with D3's dispersion, relaxed 32 placings of 2 pairs of endings, and has a work of separation of 2.86 J/m² for this one", "NdMg₂ ends, before relaxing and in one cell of its face, in Nd, Mg at 0.6 Å, Nd at 1.2 Å", "the potential has no spin, and was given La in place of Nd"], "other_endings": ["in the same DFT with NdMg₂ ending in Mg₃, Nd at 1.9 Å, Mg at 2.5 Å, which ranks 0.33 J/m² behind: contact potential −0.08 eV and work of separation 2.56 J/m², with a bare work function of 3.85 eV for NdMg₂ and Mg–Ta nearest across (its joined cell's furthest atom, of Mg, moved 1.80 Å; less sure, for a rearranged joined cell and the start of a reaction or of mixing)"], "bonding": "shortest distance across 2.85 Å (Nd–Ta, the film's atom first); contacts within 1.17 times their covalent radii and 0.7 Å of both atoms' shortest: Nd–Ta 24.3 per nm² at 2.85–3.50 Å, Mg–Ta 12.2 per nm² at 2.95–3.57 Å", "structure": {"cell_A": [[-2.329, 12.103, 0.0], [-9.317, -8.069, 0.0], [0.0, 0.0, 40.32]], "symbols": "Ta Ta Ta Ta Ta Ta Ta Ta Ta Ta Ta Ta Ta Ta Ta Ta Ta Ta Ta Ta Ta Ta Ta Ta Ta Ta Ta Ta Ta Ta Ta Ta Ta Ta Ta Ta Ta Ta Ta Ta Ta Ta Ta Ta Ta Ta Ta Ta Ta Ta Ta Ta Ta Ta Ta Ta Ta Ta Ta Ta Ta Ta Ta Ta Ta Ta Ta Ta Ta Ta Ta Ta Ta Ta Ta Ta Ta Ta Ta Ta Ta Ta Ta Ta Ta Ta Ta Ta Ta Ta Ta Mg Mg Mg Nd Mg Nd Mg Mg Mg Nd Mg Nd Mg Mg Mg Nd Mg Nd Mg Mg Mg Nd Mg Nd Mg Mg Mg Nd Mg Nd Mg Mg Mg Nd Mg Nd Mg Mg Mg Nd Mg Nd Mg Mg Mg Nd Mg Nd Mg Mg Mg Nd Mg Nd Mg Mg Mg Nd Mg Nd Mg Mg Mg Nd Mg Nd Mg Mg Mg Nd Mg Nd", "substrate_atoms": 91, "positions_from_the_learned_potential_A": [[-6.98, -4.03, 7.4], [-4.65, -2.69, 8.15], [-6.98, -1.35, 8.89], [-9.31, 0.0, 10.0], [-4.66, -2.69, 10.9], [-6.99, -1.34, 11.86], [-6.99, -4.03, 12.82], [-4.66, -2.69, 13.76], [-6.98, -1.33, 14.72], [-6.98, -4.02, 15.62], [-4.63, -2.65, 16.68], [-6.93, -1.28, 17.62], [-7.02, -3.94, 18.24], [-9.31, 0.0, 7.4], [-6.98, 1.34, 8.15], [-9.31, 2.69, 8.89], [-11.64, 4.04, 10.0], [-6.99, 1.35, 10.9], [-9.32, 2.69, 11.86], [-9.32, 0.0, 12.82], [-6.99, 1.35, 13.76], [-9.31, 2.68, 14.72], [-9.31, -0.01, 15.67], [-6.99, 1.35, 16.7], [-9.3, 2.61, 17.61], [-9.31, -0.11, 18.36], [-4.65, 0.0, 7.4], [-2.32, 1.34, 8.15], [-4.65, 2.69, 8.89], [-6.98, 4.04, 10.0], [-2.33, 1.35, 10.9], [-4.66, 2.69, 11.86], [-4.66, 0.0, 12.82], [-2.34, 1.34, 13.77], [-4.68, 2.69, 14.72], [-4.65, 0.02, 15.67], [-2.36, 1.33, 16.81], [-4.75, 2.71, 17.62], [-4.55, 0.07, 18.35], [-6.98, 4.04, 7.4], [-4.65, 5.38, 8.15], [-6.98, 6.72, 8.89], [-6.98, -4.03, 10.0], [-4.66, 5.38, 10.9], [-6.99, 6.72, 11.86], [-6.99, 4.03, 12.82], [-4.66, 5.38, 13.76], [-6.99, 6.72, 14.71], [-7.01, 4.03, 15.67], [-4.7, 5.39, 16.68], [-6.99, 6.8, 17.6], [-7.11, 4.09, 18.35], [-11.64, 4.04, 7.4], [-9.31, 5.38, 8.15], [-9.31, -5.38, 8.89], [-2.33, 4.04, 10.0], [-9.31, 5.38, 10.9], [-9.32, -5.38, 11.86], [0.0, 0.0, 12.82], [-9.31, 5.37, 13.77], [-9.32, -5.38, 14.65], [-11.64, 4.03, 15.62], [-9.29, 5.37, 16.8], [-9.32, -5.37, 17.33], [-11.55, 4.03, 18.24], [-2.32, 4.04, 7.4], [-9.31, -2.69, 8.15], [-2.32, 6.72, 8.89], [-4.65, 8.07, 10.0], [-9.31, -2.69, 10.9], [-2.33, 6.72, 11.86], [-2.33, 4.03, 12.82], [-9.31, -2.67, 13.77], [-2.33, 6.73, 14.71], [-2.34, 4.04, 15.62], [-9.31, -2.64, 16.8], [-2.39, 6.69, 17.6], [-2.4, 3.96, 18.24], [-4.65, 8.07, 7.4], [-2.32, 9.41, 8.15], [-2.32, -1.35, 8.89], [-4.65, 0.0, 10.0], [-2.33, 9.41, 10.9], [-2.33, -1.34, 11.86], [-4.66, 8.07, 12.82], [-2.33, 9.41, 13.76], [-2.33, -1.34, 14.71], [-4.66, 8.07, 15.63], [-2.31, 9.38, 16.68], [-2.26, -1.37, 17.6], [-4.66, 8.07, 18.3], [-3.53, 6.73, 32.92], [-6.43, 7.73, 32.92], [-4.11, 9.74, 32.91], [-4.69, -1.35, 31.12], [-4.68, 8.07, 30.46], [-2.35, 5.38, 29.91], [-3.51, -2.69, 27.97], [-2.93, 8.41, 27.97], [-5.26, 6.39, 27.97], [-2.34, 5.38, 26.12], [-4.67, -1.34, 25.49], [-4.67, 8.07, 24.85], [-5.82, 0.02, 22.75], [-2.97, -0.99, 23.09], [-5.32, -3.1, 23.13], [-4.67, 8.07, 21.65], [-7.99, 6.79, 20.44], [-4.58, -2.29, 20.03], [-2.37, 0.67, 32.92], [-5.26, 1.68, 32.92], [-2.94, 3.69, 32.91], [-5.85, 4.7, 31.12], [-3.51, 2.02, 30.46], [-1.18, -0.67, 29.91], [-4.67, 3.37, 27.97], [-1.76, 2.36, 27.97], [-4.09, 0.34, 27.97], [-1.18, -0.67, 26.12], [-5.84, 4.71, 25.49], [-3.53, 2.03, 24.79], [-6.99, 6.0, 23.1], [-4.0, 5.02, 23.14], [-6.44, 3.03, 22.77], [-3.66, 2.18, 20.81], [-6.99, 1.35, 19.72], [-5.07, 5.23, 20.03], [-8.19, 2.69, 32.92], [-11.09, 3.7, 32.92], [-8.77, 5.7, 32.91], [-9.35, -5.38, 31.12], [-9.34, 4.03, 30.46], [-7.01, 1.35, 29.91], [-8.17, -6.72, 27.97], [-7.59, 4.37, 27.97], [-9.92, 2.35, 27.97], [-7.0, 1.35, 26.12], [-9.33, -5.38, 25.49], [-9.33, 4.01, 24.79], [-1.14, 4.09, 22.99], [-7.55, -5.1, 22.99], [-0.66, 1.01, 22.98], [-9.39, 3.83, 20.8], [-1.79, -0.5, 20.43], [-9.34, -5.37, 20.14], [-7.03, -3.36, 32.92], [-9.92, -2.35, 32.92], [-7.6, -0.35, 32.91], [-10.51, 0.67, 31.12], [-8.17, -2.02, 30.46], [-5.84, -4.7, 29.91], [-9.33, -0.67, 27.97], [-6.42, -1.68, 27.97], [-8.75, -3.7, 27.97], [-5.84, -4.7, 26.12], [-10.5, 0.68, 25.49], [-8.14, -2.0, 24.79], [-2.37, 10.18, 23.14], [-8.73, 0.98, 22.76], [-1.71, 7.09, 23.1], [-7.97, -1.98, 20.78], [-1.91, 5.84, 20.44], [-2.03, 9.15, 20.03]], "relaxed_positions_A": [[-6.98, -4.03, 7.4], [-4.65, -2.69, 8.15], [-6.98, -1.35, 8.89], [-9.31, 0.0, 10.0], [-4.66, -2.69, 10.9], [-6.99, -1.34, 11.86], [-6.99, -4.03, 12.82], [-4.66, -2.68, 13.76], [-6.98, -1.33, 14.71], [-6.98, -4.01, 15.59], [-4.66, -2.64, 16.68], [-6.91, -1.27, 17.61], [-7.04, -3.93, 18.23], [-9.31, 0.0, 7.4], [-6.98, 1.34, 8.15], [-9.31, 2.69, 8.89], [-11.64, 4.04, 10.0], [-6.99, 1.35, 10.9], [-9.32, 2.69, 11.86], [-9.32, 0.0, 12.82], [-6.99, 1.34, 13.74], [-9.32, 2.67, 14.72], [-9.32, -0.03, 15.64], [-7.0, 1.35, 16.67], [-9.3, 2.58, 17.61], [-9.29, -0.22, 18.31], [-4.65, 0.0, 7.4], [-2.32, 1.34, 8.15], [-4.65, 2.69, 8.89], [-6.98, 4.04, 10.0], [-2.33, 1.35, 10.9], [-4.66, 2.69, 11.86], [-4.66, 0.0, 12.82], [-2.34, 1.34, 13.77], [-4.69, 2.71, 14.71], [-4.65, 0.03, 15.64], [-2.35, 1.34, 16.76], [-4.78, 2.74, 17.6], [-4.49, 0.14, 18.3], [-6.98, 4.04, 7.4], [-4.65, 5.38, 8.15], [-6.98, 6.72, 8.89], [-6.98, -4.03, 10.0], [-4.66, 5.38, 10.9], [-6.99, 6.72, 11.86], [-6.99, 4.03, 12.82], [-4.66, 5.38, 13.76], [-7.0, 6.73, 14.71], [-7.04, 4.06, 15.64], [-4.71, 5.38, 16.67], [-6.98, 6.8, 17.58], [-7.2, 4.13, 18.3], [-11.64, 4.04, 7.4], [-9.31, 5.38, 8.15], [-9.31, -5.38, 8.89], [-2.33, 4.04, 10.0], [-9.31, 5.38, 10.9], [-9.32, -5.38, 11.86], [0.0, 0.0, 12.82], [-9.31, 5.37, 13.78], [-9.33, -5.38, 14.68], [-11.65, 4.02, 15.59], [-9.32, 5.39, 16.76], [-9.33, -5.37, 17.4], [-11.54, 4.03, 18.23], [-2.32, 4.04, 7.4], [-9.31, -2.69, 8.15], [-2.32, 6.72, 8.89], [-4.65, 8.07, 10.0], [-9.31, -2.69, 10.9], [-2.33, 6.72, 11.86], [-2.33, 4.03, 12.82], [-9.32, -2.67, 13.78], [-2.34, 6.72, 14.71], [-2.37, 4.04, 15.59], [-9.33, -2.67, 16.75], [-2.4, 6.71, 17.58], [-2.41, 3.95, 18.23], [-4.65, 8.07, 7.4], [-2.32, 9.41, 8.15], [-2.32, -1.35, 8.89], [-4.65, 0.0, 10.0], [-2.33, 9.41, 10.9], [-2.33, -1.34, 11.86], [-4.66, 8.07, 12.82], [-2.33, 9.41, 13.76], [-2.34, -1.34, 14.71], [-4.67, 8.08, 15.63], [-2.32, 9.39, 16.67], [-2.28, -1.39, 17.59], [-4.66, 8.07, 18.31], [-3.52, 6.73, 32.92], [-6.42, 7.74, 32.92], [-4.1, 9.75, 32.92], [-4.68, -1.34, 31.12], [-4.67, 8.07, 30.46], [-2.34, 5.39, 29.92], [-3.5, -2.68, 27.98], [-2.92, 8.41, 27.98], [-5.25, 6.4, 27.98], [-2.34, 5.39, 26.13], [-4.66, -1.34, 25.49], [-4.66, 8.07, 25.0], [-5.83, 0.01, 22.77], [-2.97, -0.99, 23.09], [-5.3, -3.09, 23.12], [-4.67, 8.07, 21.7], [-7.96, 6.84, 20.45], [-4.6, -2.25, 19.96], [-2.36, 0.68, 32.92], [-5.25, 1.69, 32.92], [-2.93, 3.69, 32.92], [-5.85, 4.71, 31.12], [-3.51, 2.02, 30.46], [-1.18, -0.66, 29.92], [-4.66, 3.37, 27.98], [-1.76, 2.36, 27.98], [-4.08, 0.34, 27.98], [-1.17, -0.66, 26.13], [-5.83, 4.72, 25.49], [-3.52, 2.04, 24.8], [-6.98, 6.0, 23.09], [-3.99, 5.03, 23.11], [-6.41, 3.03, 22.78], [-3.62, 2.13, 20.85], [-6.99, 1.35, 19.76], [-5.08, 5.2, 19.96], [-8.18, 2.7, 32.92], [-11.08, 3.71, 32.92], [-8.76, 5.71, 32.92], [-9.34, -5.37, 31.12], [-9.33, 4.04, 30.46], [-7.0, 1.36, 29.92], [-8.16, -6.71, 27.98], [-7.58, 4.38, 27.98], [-9.91, 2.36, 27.98], [-6.99, 1.36, 26.13], [-9.32, -5.37, 25.49], [-9.32, 4.03, 24.8], [-1.14, 4.11, 23.01], [-7.53, -5.1, 23.02], [-0.66, 1.01, 23.03], [-9.35, 3.87, 20.85], [-1.74, -0.57, 20.46], [-9.33, -5.4, 20.25], [-7.02, -3.35, 32.92], [-9.91, -2.35, 32.92], [-7.59, -0.34, 32.92], [-10.5, 0.68, 31.12], [-8.16, -2.01, 30.46], [-5.83, -4.7, 29.92], [-9.32, -0.66, 27.98], [-6.41, -1.67, 27.98], [-8.74, -3.69, 27.98], [-5.83, -4.7, 26.13], [-10.49, 0.68, 25.49], [-8.14, -1.99, 24.81], [-2.37, 10.17, 23.11], [-8.74, 1.01, 22.77], [-1.71, 7.1, 23.09], [-7.99, -1.97, 20.86], [-1.95, 5.83, 20.46], [-1.98, 9.14, 19.95]], "largest_force_eV_per_A": 0.071}, "run_times": ["structure search with the learned potential PET-MAD and D3 (163 atoms): 248 s on 16 vCPUs (AMD EPYC).", "r²SCAN+rVV10 relaxation of a slab in our DFT code, 5 runs (72 to 163 atoms): 57 to 962 s each on 16 vCPUs (Intel Xeon).", "r²SCAN+rVV10 single point of a slab in our DFT code, 2 runs (163 atoms): 310 to 525 s each on 60 vCPUs (AMD EPYC).", "r²SCAN+rVV10 single point of a slab in our DFT code, 3 runs (72 to 91 atoms): 115 to 286 s each on 16 vCPUs (Intel Xeon)."]}